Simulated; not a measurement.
{"formula": "Na2Zn2O3", "space_group": "P4_32_12", "property": "lattice thermal conductivity", "of": {"temperature_K": 600}, "method": {"name": "the phonons' Boltzmann equation with three-phonon, four-phonon and isotope scattering, and wave-like tunnelling between branches, on forces from r²SCAN", "program": "The DFT code, phono3py 4.13 and FourPhonon 1.3, with our own scripts for the force constants", "known_error": "In our tests near 300 K, some in PBEsol, crystals that were too anharmonic for this method or had imaginary modes came out at 0.3 to 4 times the measured value."}, "notes": ["The crystal is taken as perfectly ordered, and any mixing of its elements on one kind of site, as in a solid solution, would usually lower the conductivity, and greatly if their masses differ widely.", "An element's sites are numbered in the order in which the structure lists them.", "Wavevectors q are in the reciprocal axes of the conventional cell.", "The remaining notes are on the crystal's structure and ground state.", "The gap of an oxide of Zn, Cd, In or tetravalent Sn in r²SCAN is often half the real one."], "caution": "Some of these results are doubtful; see the notes after them.", "structure": {"cell": {"a": 6.16, "c": 9.347}, "sites": [["Na", "8b", 0.0332, 0.2442, 0.3544], ["Zn", "8b", 0.0438, 0.2453, 0.8858], ["O", "4a", 0.6769, 0.6769, 0], ["O", "8b", 0.0122, 0.7419, 0.594]], "relaxed_in": "r²SCAN", "starting_structure": "a calculated one from the Materials Project"}, "values": {"conductivity_W_per_m_K": null}, "ground_state": {"method": "r²SCAN", "program": "dft", "energy_above_hull_meV_per_atom": 0, "magnetic_order": "none"}, "notes_on_the_results": {"notes": ["The conductivity isn't settled, since in displacements as large as thermal motion's at 600 K the cubic forces are 33.9% of the harmonic ones, and we trust force constants of the lattice at rest only up to 30%. The fitted force constants give no imaginary phonon.", "Its phonons' widths are on average 8.3% of their frequencies, where we trust this perturbation theory only up to 8%. The solution itself came to 2.06 W/(m K), as a mean over directions. That and the figures below may be far off, and count as no values. In our tests, crystals that were too anharmonic mostly came out at 0.4 to 0.9 times their measured conductivities, but CuI at 4 times. The force constants were fitted to the forces in 50 randomly displaced supercells, with Born charges found by perturbation theory with r²SCAN.", "By direction, the solution came to 2.07 W/(m K) in the plane of a and b, and 2.02 along c.", "The heat capacity is 3.12 MJ/(m³ K). In displacements as large as classical thermal motion's, the cubic forces are 34% of the harmonic ones. The strongest bonds set that figure, which says little of a loosely held atom. Over all the modes, most of which carry little heat, the phonons' widths are on average 8.3% of their frequencies. Four-phonon collisions make 18% of the scattering of those that carry the heat.", "Half of the heat is carried by phonons below 49 cm⁻¹, and nine tenths below 155, in a spectrum that reaches 661. Half is carried by free paths of over 15 nm, in modes that hold 0.48% of the heat capacity. Half is carried by phonons that are faster than 2.6 km/s, and half by those that live longer than 4.5 ps. These medians follow whichever modes still carry the heat, so more scattering can raise them.", "By frequency, in steps of 25 cm⁻¹ from zero, the shares of the heat are 14, 38, 26, 9, 2, 2, 3, 2 and 1%, with 4% above 225. By branch, counted from the lowest at each wavevector, the first 6 carry 24, 30, 21, 6, 3 and 1%, and the other 78 together 14%.", "These are the 8 modes with the largest shares of the heat on this mesh of 245 wavevectors, each with its number of equivalent wavevectors, its frequency, speed and lifetime, and their joint share: branch 3 at q = (1/7, 0, 0), ×4, 42 cm⁻¹, 5.3 km/s, 9.3 ps, 7.3%; branch 2 at q = (1/7, 0, 0), ×4, 23 cm⁻¹, 3.0 km/s, 21 ps, 5.2%; branch 3 at q = (1/7, 0, 1/5), ×8, 58 cm⁻¹, 4.9 km/s, 3.5 ps, 3.9%; branch 2 at q = (1/7, 0, 1/5), ×8, 29 cm⁻¹, 2.7 km/s, 11 ps, 3.5%; branch 1 at q = (1/7, 0, 1/5), ×8, 27 cm⁻¹, 2.5 km/s, 11 ps, 3.4%; branch 2 at q = (1/7, 1/7, 1/5), ×8, 37 cm⁻¹, 2.8 km/s, 10 ps, 3.4%; branch 1 at q = (1/7, 0, 0), ×4, 20 cm⁻¹, 2.6 km/s, 17 ps, 3.2%; branch 1 at q = (0, 0, 1/5), ×2, 21 cm⁻¹, 3.0 km/s, 24 ps, 2.7%. The modes nearest Γ also stand for the longer waves that the mesh misses, so their shares, and those of the lowest frequencies, depend on the mesh. The four-phonon rates are sampled at random, so the lifetime and share of a mode that is scattered mostly that way can be far off.", "It would be 15% higher without four-phonon scattering, the same with one isotope of each element, and the same by relaxation times, which treat every collision as resisting the flow. Tunnelling between modes gives 37% of it, or 0.76 W/(m K), which is left out of the shares of the heat above. Our own correction for the longest sound waves, which phono3py's mesh samples poorly, gives 11% of the conductivity. In grains of 100 nm, whose walls scatter every phonon, it is 1.81 W/(m K), or 88% as much. That includes 0.76 W/(m K) of tunnelling, which was calculated again with the walls' scattering added to the modes' widths. Of the heat in those grains, tunnelling aside, half is carried below 57 cm⁻¹ and nine tenths below 170, and the lowest three branches carry 70%. Tunnelling isn't calculated again for the mean values without four-phonon scattering and with one isotope of each element, but is held at 0.76 W/(m K).", "By the fitted force constants, the lowest optical mode at Γ is 65 cm⁻¹, moving the atoms mostly perpendicular to c, with 46% of its kinetic energy on Zn, 34% on Na and 20% on O (19% on O2); and the lowest mode of the waves that double the cell, at Z, is 49 cm⁻¹, moving the atoms mostly perpendicular to c, with 60% of its kinetic energy on Zn, 20% on Na and 20% on O (12% on O2). A mode can be low because its atoms are heavy, so these shares needn't show which atom is held most loosely.", "At 600 K its phonons are strongly damped. Heat then also shifts their frequencies, which is left out, and can change the value by a third or more.", "A separate calculation of its harmonic spectrum, by frozen waves, found no imaginary mode at its own wavevectors."]}, "run_times": {"this_property": ["Drawing of randomly displaced supercells: 3 s on 4 vCPUs (Intel Xeon).", "r²SCAN single point, 22 runs: from 12 s (112 atoms, 4 k-points) to 60 s (140 atoms, 12 k-points) on 16 vCPUs (AMD EPYC), summing to 9.5 min.", "r²SCAN single point, 32 runs: from 28 s (112 atoms, 4 k-points) to 3.2 min (140 atoms, 6 k-points) on 4 vCPUs, summing to 40 min.", "r²SCAN DFPT permittivity and Born charges with their ground state (28 atoms, 36 k-points, further k-points of its own for the field's response): 62 s on 16 vCPUs (AMD EPYC).", "phono3py and FourPhonon, phonon Boltzmann transport with three-phonon scattering and randomly sampled four-phonon processes, after a fit of force constants to given forces (28 atoms, 245 three-phonon q-points): 6.6 min on 16 vCPUs (Intel Xeon).", "Together these used 7.2 vCPU-hours."]}}